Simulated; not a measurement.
{"material": "amorphous Zr₃₆Hf₂₆Al₂₃Y₁₅ oxide", "nominal_atomic_percent": {"Al": 8.19, "Hf": 9.25, "O": 64.41, "Y": 5.34, "Zr": 12.81}, "how_its_cells_were_made": "The learned potential PET-MAD-S 1.6 cooled 6 melts of about 101 atoms (starting temperature 4100 to 4500 K) at 90 to 99 K/ps, with its pressure corrected to DFT's, to 45% of their starting temperature, and then to 300 K in a few ps. VASP, in r²SCAN+rVV10 without spin, then relaxed each glass's atoms and volume at 0 K. Springs kept the hot anions from pairing. So fast a quench leaves more disorder than a real glass has, and the composition may really crystallise or unmix.", "cell": "Number 5 of 6. One cell's values scatter about the glass's.", "atoms_in_the_cell": {"Al": 7, "Hf": 10, "O": 64, "Y": 5, "Zr": 13}, "structure": {"method": "A learned potential's quench, last relaxed in r²SCAN+rVV10 by our DFT code.", "cubic_cell_side_angstrom": 10.713, "positions_angstrom": {"Al": [[5.31, 6.22, 3.27], [4.0, 4.94, 8.83], [1.58, 2.81, 9.94], [0.86, 5.37, 4.77], [4.87, 2.84, 5.29], [10.41, 10.53, 6.96], [9.43, 9.33, 3.47]], "Hf": [[5.19, 7.83, 8.58], [7.16, 4.97, 7.06], [8.16, 1.01, 1.35], [7.73, 8.4, 0.47], [6.48, 7.89, 5.41], [7.06, 3.24, 3.34], [10.43, 4.0, 1.95], [10.47, 9.98, 9.84], [6.01, 9.6, 2.78], [3.66, 8.09, 1.08]], "O": [[7.06, 2.92, 1.38], [8.04, 10.4, 10.39], [7.81, 6.42, 0.39], [8.07, 9.77, 2.32], [0.18, 10.38, 3.4], [9.82, 7.89, 2.49], [8.21, 4.23, 8.83], [9.17, 9.31, 7.84], [1.15, 5.07, 3.04], [1.98, 8.06, 2.58], [3.97, 8.79, 9.99], [8.47, 8.65, 4.83], [3.95, 4.97, 3.67], [0.17, 9.06, 5.94], [4.3, 3.8, 0.95], [2.97, 3.48, 8.99], [10.38, 5.62, 0.77], [0.4, 3.16, 8.6], [9.01, 0.94, 6.32], [5.94, 4.23, 5.43], [6.18, 0.56, 1.68], [6.89, 8.47, 9.37], [1.54, 3.35, 0.93], [2.92, 9.86, 5.37], [3.99, 9.58, 2.46], [1.12, 9.9, 8.26], [8.16, 6.6, 7.82], [7.69, 6.25, 5.45], [4.96, 6.13, 9.74], [0.68, 1.28, 6.2], [5.83, 8.52, 1.06], [5.63, 6.52, 6.97], [9.79, 8.12, 10.4], [5.27, 1.58, 6.41], [3.69, 8.88, 7.59], [8.34, 1.64, 3.45], [4.55, 6.39, 1.71], [5.46, 4.02, 8.23], [8.54, 3.5, 6.27], [2.31, 6.45, 0.6], [3.38, 3.51, 5.97], [10.21, 6.4, 4.95], [2.5, 0.85, 2.54], [0.12, 6.87, 7.82], [5.67, 9.79, 4.74], [4.72, 7.13, 4.7], [5.28, 10.66, 8.46], [6.62, 5.13, 2.76], [0.3, 2.43, 3.25], [6.33, 9.08, 7.02], [10.05, 10.65, 1.01], [3.21, 6.01, 7.71], [7.13, 1.7, 8.6], [1.54, 9.16, 0.14], [4.04, 1.23, 10.24], [3.09, 1.11, 7.7], [9.69, 2.43, 0.92], [9.75, 0.79, 8.71], [6.62, 7.61, 3.3], [5.26, 2.32, 3.67], [9.02, 4.18, 3.42], [2.16, 6.35, 5.39], [0.59, 3.82, 5.64], [1.4, 1.05, 10.3]], "Y": [[9.49, 5.99, 9.41], [6.23, 4.94, 0.51], [1.81, 7.96, 6.93], [4.37, 1.71, 1.64], [8.54, 6.37, 3.45]], "Zr": [[2.17, 9.8, 3.59], [4.61, 10.35, 6.41], [7.46, 10.32, 8.42], [1.75, 2.74, 6.99], [0.7, 1.18, 1.7], [2.94, 4.96, 1.89], [4.95, 1.98, 8.53], [9.83, 2.31, 4.95], [8.96, 2.5, 8.06], [9.44, 7.55, 6.47], [0.58, 7.51, 1.13], [3.97, 5.58, 5.82], [2.9, 10.41, 9.3]]}}, "density": {"method": "The volume that VASP's r²SCAN+rVV10 gave after the learned potential's quench.", "known_error": "It was 4% from the measured density (root mean square) in 45 oxide glasses and dense films.", "g_per_cm3": 6.25}, "thermal_conductivity": {"method": "Calculated by the harmonic theory of Allen and Feldman, in r²SCAN+rVV10 without spin, by our plane-wave PAW DFT code. That relaxed the cell's atoms again at its volume, to 0.003 eV/Å, and found its force constants by perturbation theory, at 500 eV and Γ. They were interpolated to 4×4×4 wavevectors, with the long-ranged forces of the Born charges. A mode's diffusivity sums its couplings to the others by the heat flux, and we gave that sum's delta function a Gaussian's standard deviation of 1.2 meV, which is four spacings of the lower half of the modes. The modes have Bose–Einstein statistics, and the structure is frozen at every temperature. Anharmonicity, the long free paths of sound waves, any electrons' heat and a film's interfaces are left out.", "known_error": "It usually reads low, and it failed its check on films. For about 55 bulk oxide glasses at room temperature, it gave a median 0.8 of the measured value, and 0.65 to 1.1 for eight in ten. About a quarter of those were measured as diffusivities, which we multiplied by our own heat capacities. For 19 oxide and nitride films the median was 0.8 too, but that range was 0.5 to 1.6, and it predicted the changes between one laboratory's films no better than assuming none. In–Zn and In–Ga–Zn oxides read 0.45 to 0.75, and no oxide of Hf or Zr could be checked. Other temperatures are nearly unchecked, and the cold values can be much lower still, as Si₃N₄'s was at 100 K.", "at_300_k_w_per_m_k": 0.896, "along_x_y_and_z_at_300_k_w_per_m_k": [0.935, 0.912, 0.842], "by_temperature_w_per_m_k": {"100 K": 0.423, "150 K": 0.6, "200 K": 0.732, "250 K": 0.828, "300 K": 0.896, "400 K": 0.982, "500 K": 1.03, "600 K": 1.06}}, "dielectric_response": {"method": "Perturbation theory in r²SCAN+rVV10 by our DFT code, on a shifted 2×2×2 mesh, with the ions' part from the harmonic modes at Γ. One soft mode can dominate that part in a cell.", "known_error": "These weren't themselves checked against measurements. In 356 oxide cells both constants were a median 2% above those of a method in VASP, whose static constant erred by about 25% against measured oxides. That one was 1.6 to 1.8 times too high for five of nine films with much La or Zr, and only 0.4 to 0.6 of the four highest measured constants, those of Nb₂O₅, SrTa₂O₆, LaLuO₃ and a bismuth borate.", "electronic_dielectric_constant": 4.16, "static_dielectric_constant": 19.7, "mean_born_charges_e": {"Al": 2.95, "Hf": 4.9, "O": -2.39, "Y": 3.96, "Zr": 4.88}}, "run_times": ["r²SCAN+rVV10 relaxation, perturbation theory with a field and Allen–Feldman sums in our DFT code (99 atoms): 624 s on 16 vCPUs (AMD EPYC)."]}